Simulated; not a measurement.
{"formula": "CsSi3As3", "space_group": "Pbam", "property": "relaxed structure and formation energy", "method": {"name": "r²SCAN+rVV10", "program": "dft"}, "notes": ["A learned potential took the relaxation's first steps, and DFT finished it. No distortion of lower symmetry was looked for, except any that an order of spins or orbitals brings, so the crystal may be unstable against one.", "The hull is built from a list of measured and predicted phases of these elements, in the same method. Most of those were relaxed by a learned potential and then loosely by DFT, which in a few left the potential's cell as it was.", "A label such as Si1 counts that element's sites, in the structure's order.", "The formation energy is relative to bcc Cs, diamond Si and grey As.", "Our list of phases has no other structure of this formula, so none was compared.", "The gap in r²SCAN+rVV10 is typically 20 to 30% too narrow, by our tests."], "structure": {"cell": {"a": 10.036, "b": 20.604, "c": 3.699}, "sites": [["Cs", "4g", 0.2202, 0.1935, 0], ["Si", "4g", 0.1123, 0.9861, 0], ["Si", "4g", 0.1733, 0.8767, 0], ["Si", "4h", 0.0921, 0.4656, 0.5], ["As", "4g", 0.0865, 0.3925, 0], ["As", "4h", 0.0975, 0.8186, 0.5], ["As", "4h", 0.2189, 0.0371, 0.5]], "relaxed_in": "r²SCAN+rVV10", "before_relaxation": {"source": "a guess, made by putting other elements into another crystal's structure, and relaxing or resizing it with learned potentials", "space_group": "Pbam", "cell": {"a": 10.095, "b": 21.036, "c": 3.728}, "sites": [["Cs", "4g", 0.2182, 0.1936, 0], ["Si", "4g", 0.1122, 0.9859, 0], ["Si", "4g", 0.1758, 0.879, 0], ["Si", "4h", 0.0932, 0.4673, 0.5], ["As", "4g", 0.0875, 0.396, 0], ["As", "4h", 0.1031, 0.8209, 0.5], ["As", "4h", 0.2189, 0.0366, 0.5]]}}, "values": {"formation_energy_eV_per_atom": -0.343, "energy_above_hull_meV_per_atom": 0, "cohesive_energy_eV_per_atom": 3.83, "band_gap_eV": 1.49, "gap_is_direct": true, "least_direct_gap_eV": 1.49, "density_g_per_cm3": 3.84, "volume_Å3_per_atom": 27.32, "magnetic_order": "none", "dimensions_of_bonding": 3, "is_polar": false, "nearest_neighbours_Å": {"Si–As": 2.33, "Si–Si": 2.33, "Cs–As": 3.66}, "neighbours": {"Cs": "8 As at 3.66 to 4.31 Å, 2 Cs at 3.70 Å and 2 Si at 3.92 and 4.21 Å", "Si1": "2 Si at 2.33 and 2.34 Å and 2 As at 2.38 Å", "Si2": "3 As (2 at 2.33 and 1 at 2.43 Å) and 1 Si at 2.34 Å [SiAs₃, with angles of 105 and 113°]", "Si3": "1 Si at 2.33 Å and 3 As (2 at 2.39 and 1 at 2.40 Å) [SiAs₃, with angles of 102 and 114°]", "As1": "3 Si (2 at 2.39 and 1 at 2.43 Å) and 2 Cs at 4.08 and 4.31 Å", "As2": "2 Si at 2.33 Å (105° apart) and 4 Cs (2 at 3.66 and 2 at 3.70 Å)", "As3": "3 Si (2 at 2.38 and 1 at 2.40 Å) and 2 Cs at 3.71 Å"}, "lowest_mixture_of_other_formulas": [{"formula": "SiAs", "space_group": "Cmc2_1", "share_of_atoms": 0.571, "formation_energy_eV_per_atom": -0.113, "structure_is_by_analogy": true}, {"formula": "Cs2SiAs2", "space_group": "Ibam", "share_of_atoms": 0.357, "formation_energy_eV_per_atom": -0.625, "structure_is_from": "the Materials Project"}, {"formula": "Si", "share_of_atoms": 0.071}], "energy_above_that_mixture_meV_per_atom": -54}, "notes_on_the_results": {"notes": ["Through its 2 As, Si1 shares corners with 4 Si (Si–As–Si 95 to 102°). Through its 3 As, Si2 shares corners with 4 Si (Si–As–Si 94 to 105°). Through its 3 As, Si3 shares corners with 6 Si (Si–As–Si 94 to 102°). That count leaves out Cs.", "The relaxed crystal is itself among the listed phases, one built by analogy with a form of KSi₃As₃.", "No moments survive from a start with parallel spins.", "The band gap is direct, at a point near k = (0.25, 0, 0). Here k is in the reciprocal axes of the conventional cell."], "on_the_method": {"known_error": "On compounds with a large volume per atom in our tests, it missed measured formation enthalpies by 0.06 eV per atom and volumes by 1.7% on average. Its competing phases and elements may have used any of our builds. Put on one zero, their energies agreed within 0.13 meV per atom in nine of ten, but about one magnetic run in fifty ended in another state."}}, "run_times": {"relaxation_and_ground_state": ["The learned potential PET-MAD, first guess at the structure, which DFT may not use (28 atoms): 15 s on 4 vCPUs (AMD EPYC).", "r²SCAN+rVV10 single point, 2 runs (28 atoms): 19 s (12 k-points, spin-polarised) and 19 s (48 k-points) on 16 vCPUs (Intel Xeon).", "r²SCAN+rVV10 relaxation (28 atoms, 12 k-points, 6 steps): 26 s on 16 vCPUs (Intel Xeon).", "r²SCAN+rVV10 single point with band energies, 3 runs (28 atoms, 12 k-points): from 25 s (bands at 25 k-points) to 31 s (bands at 44 k-points) on 16 vCPUs (Intel Xeon), summing to 83 s.", "Together these used 40 vCPU-minutes."]}}